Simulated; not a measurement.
{"formula": "Mn4RhPd3", "space_group": "Pmmm", "property": "orbital make-up of the electronic states", "method": {"name": "r²SCAN, with Löwdin's projections of the states", "program": "our DFT code", "known_error": "In our tests on 61 crystals, our DFT code and VASP agreed within 0.05 eV on a centre and 1 point on a share nine times in ten, but another choice of orbitals often changes a share by 10 to 60% of itself, and typically moves a centre by 0.1 eV, or by 0.3 for an early metal's d and 0.7 for a metal's p."}, "notes": ["Our DFT code projects the states on free atoms' orbitals, made orthogonal by Löwdin's method, and our own script averages over energy, so counts and shares are approximate.", "A shell's centre is the mean energy of the middle 80% of its filled states, over all its element's atoms, and its marks are the means around their 10% and 90% points. Its count includes its share of the bonds, so a formally empty shell has one too.", "Energies are from the Fermi level, and states are counted down to −12 eV. A shell may have gaps between its marks, so its centre is a mean and needn't be a level. Weight in a distant band can pull a mark far out, and the centre too.", "Densities of states are of both spins, and are converged to about 5%, except beside narrow peaks and in dips. Those at the Fermi level are averaged over about 0.1 eV, so beside a steep edge they take in its tail.", "The rest of the states lies in shells that aren't named, such as most elements' outer s, or in no orbital, as between the atoms. Most metals' empty p shells aren't projected on, so their neighbours' counts and shares take in part of that weight.", "The remaining notes are on the crystal's structure and ground state.", "r²SCAN can give a metal moments that are too large, or that the real one lacks, and can choose the wrong order.", "r²SCAN's large moments on Mn made several metals' volumes over 5% too large in our tests."], "values": {"filled_shells": {"Mn 3d": {"electrons_per_atom": 5.4, "centre_eV": -3.2, "lower_mark_eV": -4.8, "upper_mark_eV": -1.3}, "Rh 4d": {"electrons_per_atom": 8.5, "centre_eV": -2.21, "lower_mark_eV": -4.4, "upper_mark_eV": -0.4}, "Pd 4d": {"electrons_per_atom": 9.4, "centre_eV": -3.23, "lower_mark_eV": -4.9, "upper_mark_eV": -1.5}}, "states_at_the_fermi_level_per_eV_per_atom": 0.37, "mean_states_per_eV_per_atom_in_ranges_from_the_fermi_level": {"−1.5 to 0 eV": 0.85, "−0.3 to 0 eV": 0.57, "0 to 0.3 eV": 0.24, "0 to 1.5 eV": 0.36}, "shares_at_the_fermi_level_percent": {"Rh 4d": 30, "Mn 3d": 28, "Pd 4d": 11, "the rest": 31}, "states_at_the_fermi_level_per_eV_per_atom_of_its_element": {"Mn 3d": 0.21, "Rh 4d": 0.88, "Pd 4d": 0.1}}, "structure": {"cell": {"a": 2.849, "b": 3.571, "c": 11.421}, "sites": [["Mn", "2q", 0, 0, 0.119], ["Mn", "2q", 0, 0, 0.3731], ["Rh", "1f", 0.5, 0.5, 0], ["Pd", "1h", 0.5, 0.5, 0.5], ["Pd", "2t", 0.5, 0.5, 0.2494]], "relaxed_in": "r²SCAN", "starting_structure": "a calculated one from the Alexandria database"}, "ground_state": {"method": "r²SCAN", "program": "our DFT code", "energy_above_hull_meV_per_atom": 6, "magnetic_order": "antiferromagnetic"}, "notes_on_the_results": {"notes": ["Within 1.5 eV of the Fermi level the density of states, per eV and atom and averaged over about 0.1 eV, is highest (1.44) at the upper end of that range. Within 1.5 eV of the Fermi level it is lowest (0.092) at +0.55 eV.", "The remaining notes are on the crystal's structure and ground state.", "The crystal's relaxation began in space group P4/mmm with 8 atoms in the primitive cell, and didn't keep that symmetry.", "The crystal lies 6 meV per atom above another structure of this formula, one from our own calculations in space group P4/mmm."]}, "run_times": {"this_property": ["Our DFT code, r²SCAN single point with density of states (16 atoms, 180 k-points, 1,296-point k-mesh for the density of states, spin-polarised): 3.2 min on 16 vCPUs (Intel Xeon)."]}}